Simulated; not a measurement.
{"what": "Modifying a surface, as before an etch: 2 N replaced by 3 O, on bare GaN(10-10)", "coverage": "6 exchanges in the cell, which is 6.1 per nm², or 1 for each (1×1) cell of the unreconstructed face", "series": "The coverage changes, through 1, 2, 3, 4 and 6 in the cell.", "method": "Plane-wave PAW DFT in our DFT code, with a smooth cutoff centred on 570 eV, a Γ-centred 2×2 mesh, a dipole correction, and Gaussian smearing of 0.02 eV, extrapolated to zero. Slabs and gases were relaxed in r²SCAN+rVV10. RPBE, rev-vdW-DF2 and HSE06 are single points on the r²SCAN+rVV10 structures and lattice, and of those only rev-vdW-DF2 has dispersion. The cell keeps the untreated lattice, so a modified layer can be strained. Energies have no zero-point, thermal or spin–orbit terms, and none is a barrier. Each slab's energy had a search for lower electronic states, spin-polarised ones included (a lighter one in HSE06). Each gas is the lowest of a few shapes, in each functional's own lowest spin, which needn't be the measured ground state.", "starting_surface": "Ga₄₈N₄₈, over 98.6 Å². The slab was cut from the bulk crystal, with 4 bilayers and a bare, relaxed back. The lowest 2 are held.", "search": "Basin hopping with short anneals, on the learned potentials PET-MAD-XS and PET-MAD-S (1.6), which have no spin, tried 28,548 structures, with the added atoms on the surface, in its bonds and beneath it. From the lowest, 200 more were tried on another learned potential. The lowest structures on like materials were also tried here, first on a learned potential. The surface's own atoms could move, but none was added or lost beyond the exchange, which fixes only the net composition. A structure didn't count if a molecule had come off, if two like added atoms had bonded, if one lay among the held atoms, or if it stood over 6 Å above the starting top. DFT calculated 16 of them and relaxed 3, with PET-MAD-S choosing the optimiser's steps. The lowest in this cell needn't be the real surface's form, nor one that it can reach.", "known_errors": "This surface's values haven't been checked against measurements. On elemental metals, r²SCAN+rVV10 overbound 14 measured adatoms by a mean 12% of their bonds (0.41 eV), and RPBE erred by 5%. Against nine measured enthalpies of reactions among main-group gases, the bare electronic energies were off by a mean 2% (0.16 eV) in r²SCAN+rVV10, 8% in RPBE, 5% in rev-vdW-DF2 and 2% in HSE06. Against four of tungsten's fluorides, which also lack spin–orbit coupling, r²SCAN+rVV10 overbound by a mean 7% (0.9 eV). Removal energies haven't been checked against measurements, and aren't etch rates. They can jump by several eV between coverages, with how well the hole heals. Of about 1,600 whose remaining atoms another calculation also reached, a fifth were over 10% lower with the rest in its lowest known form. RPBE's removal energies can be far below the others'. In one test each on Si, TiN and HfO₂, relaxing the slabs in RPBE at its own volume raised them by 1, 5 and 19% (up to 0.65 eV), which closed under a fifth of that difference. A second search, twice as hard and from another seed, ended over 0.05 eV a cell above or below the first in 3 of 78 plain overlayers, and in 33 of 76 rebuilt layers. Those 33 differed by a median 3% of the mean reaction energy (0.04 eV), and four by over 10%. On the same structures and one k-point, VASP differed from our DFT code by a mean 0.7% in both 173 reaction energies (0.01 eV) and 100 removal energies (0.03 eV). Lower structures can still have been missed. A rebuilt layer's shift of levels depends on the structure that its search ended in, which all the methods share. In 76 such layers a second search moved it by a mean 22% (0.24 eV) in r²SCAN+rVV10, and by up to 2 eV, with a change of sign. It moved 78 plain overlayers' shifts by a mean 4%, and seven of those by 0.05 to 0.5 eV.", "lowest_structure_in_r²SCAN+rVV10": "Back bonds broken in the cell, besides those of the atoms that were exchanged: 0. Added atoms that lie beneath a neighbour: 12. Atoms other than H, N, O, S and halogens that lie over 1.2 Å from the starting places that they best match: 2 Ga (up to 1.4 Å).", "reaction_energies_eV (negative is downhill)": [{"reaction": "2 N(surface) + 3 H₂O(g) → 3 O(surface) + 2 NH₃(g)", "mean_from_the_starting_surface": {"r²SCAN+rVV10": -2.94, "RPBE": -2.38, "rev-vdW-DF2": -2.6, "HSE06": -2.6}, "methods_on_its_sign": "they agree", "mean_from_4_to_6_in_the_cell": {"r²SCAN+rVV10": -2.79, "RPBE": -2.02, "rev-vdW-DF2": -2.33, "HSE06": -2.44}}, {"reaction": "2 N(surface) + 3/2 O₂(g) → 3 O(surface) + N₂(g)", "mean_from_the_starting_surface": {"r²SCAN+rVV10": -8.4, "RPBE": -7.86, "rev-vdW-DF2": -8.19, "HSE06": -8.23}, "methods_on_its_sign": "they agree"}], "the_modified_layer": {"about": "All in r²SCAN+rVV10, as means over each group. For the surface's own atoms, two numbers are the values before and after the modification. Bonds are judged by distance. A back bond joins two of the starting surface's atoms, other than H and terminal groups, and counts as broken once it's 25% longer or another atom has gone into it. ICOHP (more negative for a stronger covalent bond, and not a bond energy) and the bond order ICOBI come from our DFT code's own, still provisional projection, and compare only between bonds of the same elements. Bader's charges are left out where their basins are in doubt. Löwdin's depend on the projection, and show only trends.", "added_atoms": [{"atoms": "10 O, bonded to 3 Ga, with at least one of those over 0.6 Å above it", "height_over_those_Å": 0.12, "Bader_charge_e": -1.32, "Löwdin_charge_e": -0.71, "O–Ga": {"length_Å": 1.903, "range_Å": [1.86, 1.98], "ICOHP_eV": -5.42, "ICOBI": 0.57}}, {"atoms": "6 O, bonded to 2 Ga", "height_over_those_Å": 0.69, "Bader_charge_e": -1.27, "Löwdin_charge_e": -0.74, "O–Ga": {"length_Å": 1.791, "ICOHP_eV": -7.5, "ICOBI": 0.83}}, {"atoms": "2 O, bonded to 3 Ga, with at least one of those over 0.6 Å above it", "height_over_those_Å": -0.01, "Bader_charge_e": -1.35, "Löwdin_charge_e": -0.74, "O–Ga": {"length_Å": 1.885, "ICOHP_eV": -5.32, "ICOBI": 0.54}}], "lowest_and_highest_added_atom_over_the_starting_top_Å": [-1.07, 1.38], "mean_distance_to_the_nearest_like_added_atom_Å": {"O": 2.79}, "the_surface's_atoms": [{"atoms": "6 Ga, bonded to 1 O of the added atoms", "rise_Å": 0.02, "Bader_charge_e": [1.64, 1.74], "change_of_Löwdin_charge_e": 0.1, "back_bonds_an_atom": {"before": 4.0, "kept": 3.0, "lost_in_the_exchange": 1.0}, "kept_back_bonds": {"to": "N", "length_Å": [1.931, 1.941], "ICOHP_eV": [-5.91, -5.69], "ICOBI": [0.692, 0.665]}}, {"atoms": "6 Ga, bonded to 3 O of the added atoms", "rise_Å": -0.07, "Bader_charge_e": [1.68, 1.88], "change_of_Löwdin_charge_e": 0.21, "back_bonds_an_atom": {"before": 4.0, "kept": 1.0, "lost_in_the_exchange": 3.0}, "kept_back_bonds": {"to": "N", "length_Å": [2.028, 1.945], "ICOHP_eV": [-4.38, -5.45], "ICOBI": [0.527, 0.641]}}, {"atoms": "6 Ga, bonded to 4 O of the added atoms", "rise_Å": 0.89, "Bader_charge_e": [1.55, 1.95], "change_of_Löwdin_charge_e": 0.26, "back_bonds_an_atom": {"before": 3.0, "kept": 0.0, "lost_in_the_exchange": 3.0}}], "broken_back_bonds_in_the_cell": 0}, "levels_eV": {"about": "The edges are the highest filled and lowest empty levels on the mesh, from the vacuum over the top face. The whole slab's are often states of its untreated back, so the upper half's take only levels with a third or more of their weight above about the starting slab's middle, and can jump by 1 eV or more as a level crosses that share. They are a thin slab's, which may be surface states, and aren't the bulk's ionisation energy or electron affinity.", "edges": {"r²SCAN+rVV10": {"before": {"whole_slab": [-5.87, -3.91], "upper_half": [-5.87, -3.91]}, "after": {"whole_slab": [-7.93, -5.83], "upper_half": [-8.2, -5.83]}}, "HSE06": {"before": {"whole_slab": [-6.27, -3.46], "upper_half": [-6.27, -3.46]}, "after": {"whole_slab": [-8.55, -5.58], "upper_half": [-8.86, -4.7]}}}, "rise_of_the_vacuum_level_over_the_held_atoms'_potential": {"r²SCAN+rVV10": 2.0, "RPBE": 1.95, "rev-vdW-DF2": 1.89, "HSE06": 2.22}}, "other_structures": {"others_that_r²SCAN+rVV10_relaxed_to_within_0.01_to_0.2_eV_a_cell": 1, "some_with_other_sites_or_bonds (which needn't be the next lowest)": [{"r²SCAN+rVV10_energy_above_this_one_eV_a_cell": 3.36, "added_atoms": "18 O bonded to 3 Ga. Broken bonds of the surface's own: 0."}]}, "structure": {"about": "Relaxed in r²SCAN+rVV10, in Cartesian Å, and without its 48 deepest atoms.", "cell": [[10.845, 0.0, 0.0], [-4.937, 9.095, 0.0], [0.0, 0.0, 29.0]], "added": ["O 6.36 0.24 12.51", "O 3.90 4.78 12.51", "O 0.92 3.52 12.46", "O -1.55 8.07 12.46", "O 6.92 5.80 12.43", "O 9.38 1.25 12.43", "O 7.23 2.88 11.04", "O 4.76 7.43 11.04", "O -1.33 5.39 11.02", "O 1.13 0.84 11.02", "O 4.34 1.61 11.00", "O 1.87 6.16 11.00", "O -0.85 2.63 10.13", "O -3.32 7.18 10.13", "O -0.18 7.94 10.07", "O 2.29 3.39 10.07", "O 7.58 0.15 10.06", "O 5.11 4.70 10.06"], "others": ["Ga -0.05 2.17 11.79", "Ga -2.51 6.71 11.79", "Ga 7.73 1.14 11.77", "Ga 5.26 5.68 11.77", "Ga -0.15 8.96 11.77", "Ga 2.32 4.41 11.77", "Ga 8.63 3.91 10.31", "Ga 6.17 8.46 10.31", "Ga 5.53 2.90 10.27", "Ga 3.06 7.45 10.27", "Ga 0.19 6.12 10.21", "Ga 2.66 1.57 10.21", "N 3.04 0.94 8.42", "N 0.57 5.49 8.42", "N 5.86 2.40 8.42", "N 3.40 6.95 8.42", "Ga 6.87 0.74 8.41", "Ga 4.40 5.29 8.41", "Ga -0.88 8.39 8.40", "Ga 1.59 3.84 8.40", "N 8.60 4.00 8.36", "N 6.13 8.55 8.36", "Ga -1.20 2.32 8.31", "Ga -3.67 6.87 8.31", "Ga 6.93 3.78 7.51", "Ga 4.46 8.33 7.51", "Ga 1.69 6.81 7.50", "Ga 4.16 2.26 7.50", "Ga -1.12 5.30 7.50", "Ga 1.35 0.76 7.50", "N -1.96 7.05 7.48", "N 0.51 2.50 7.48", "N 8.54 0.98 7.47", "N 6.07 5.53 7.47", "N 0.82 8.55 7.47", "N 3.29 4.00 7.47"]}, "run_times": ["r²SCAN+rVV10 relaxation of the starting surface in our DFT code, with other functionals' single points (96 atoms): 776 s on 16 vCPUs (AMD EPYC).", "r²SCAN+rVV10 relaxations of a gas in our DFT code, with other functionals' single points, 4 runs (2 to 4 atoms): 56 to 800 s each on 8 vCPUs (AMD EPYC).", "relaxations with the treatment undone, on the learned potential PET-MAD-S (1.6): 113 s on 16 vCPUs (AMD EPYC).", "HSE06 single points in our DFT code, from r²SCAN+rVV10's states, 2 runs (96 to 102 atoms): 29 to 33 s each on one H100.", "basin hopping on the learned potentials PET-MAD-XS and PET-MAD-S (1.6), 2 runs (102 atoms): 2,955 to 3,371 s each on 16 vCPUs (AMD EPYC).", "random changes to structures, with no calculation: 8 s on 4 vCPUs (AMD EPYC).", "relaxations with a learned potential, and not DFT, 2 runs (102 atoms): 1 to 25 s each on one shared H100.", "r²SCAN+rVV10 relaxations of a coverage's candidates in our DFT code, with other functionals' single points (102 atoms): 3,201 s on 16 vCPUs (Intel Xeon)."]}